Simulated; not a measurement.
{"formula": "Hf2O(PO4)2", "space_group": "Cmce", "property": "spin–orbit splittings at the band edges", "method": {"name": "r²SCAN with spin–orbit coupling", "program": "dft", "known_error": "In our tests on 11 semiconductors with no atom heavier than tellurium, r²SCAN's split-off energies were typically 5% under the measured ones (in Carrier and Wei, arXiv:cond-mat/0403409), while its gaps are usually too narrow, and its spin splittings have had only one test against measurement (Sakano et al., arXiv:1205.3005)."}, "notes": ["The bands, and so the gap, were made self-consistent with spin–orbit coupling, with no atom moved.", "The crystal has an inversion, which with time reversal keeps every level twofold, so no band's spins are split.", "Coordinates of k are in the reciprocal axes of the conventional cell.", "The remaining notes are on the crystal's structure and ground state.", "The gap in r²SCAN is typically 20 to 30% too narrow, by our tests."], "structure": {"cell": {"a": 6.61, "b": 8.661, "c": 11.864}, "sites": [["Hf", "8f", 0, 0.2059, 0.0621], ["P", "8f", 0, 0.1066, 0.3527], ["O", "4a", 0, 0, 0], ["O", "8f", 0, 0.0639, 0.6229], ["O", "8f", 0, 0.1383, 0.228], ["O", "16g", 0.1761, 0.1913, 0.415]], "relaxed_in": "r²SCAN", "starting_structure": "a calculated one from the Materials Cloud three-dimensional crystals database, as copied in the data set Massive Atomic Diversity"}, "values": {"r²SCAN_gap_without_the_coupling_eV": 5.55, "r²SCAN_gap_with_the_coupling_eV": 5.52, "valence_top_at": "near k = (0, 0, 0.42)", "conduction_bottom_at": "zone-boundary point k = (0.5, 0.5, 0.5)", "valence_spin_splitting_meV": 0, "valence_spin_splitting_coefficient_α_eV_Å": 0, "conduction_spin_splitting_meV": 0, "conduction_spin_splitting_coefficient_α_eV_Å": 0}, "ground_state": {"method": "r²SCAN", "program": "dft", "energy_above_hull_meV_per_atom": 5, "magnetic_order": "none"}, "notes_on_the_results": {"notes": ["Without the coupling, neither edge is a threefold level that lies clear of the other bands, so no split-off energy is given.", "The remaining notes are on the crystal's structure and ground state.", "The crystal lies 5 meV per atom above another structure of this formula, one from the Materials Project in space group C2/m."]}, "run_times": {"this_property": ["r²SCAN+SOC single point with band energies (26 atoms, 30 k-points, with a search for the band edges over many further k-points): 30 s on 16 vCPUs (AMD EPYC)."]}}